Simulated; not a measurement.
{"formula": "AcZnGeI", "space_group": "R-3m", "property": "band gap", "method": {"name": "HSE06, without phonons or spin–orbit coupling, but for the values that name the coupling", "program": "dft", "known_error": "In our tests on 27 semiconductors to which it gave under 1 eV, HSE06 missed the measured gap by 0.2 eV on average."}, "notes": ["The change that spin–orbit coupling makes to the gap is from HSE06 made self-consistent with it.", "In our tests on 16 gaps under 4 eV, HSE06 with the coupling was 0.2 eV narrower than measured on average, and it can be 1 eV narrower in an ionic crystal.", "Coordinates of k are in the reciprocal axes of the conventional cell."], "values": {"band_gap_eV": 0.87, "gap_type": "indirect", "valence_top_at": "Γ", "conduction_bottom_at": "zone-boundary point k = (0.5, 0, 0.5)", "least_direct_gap_eV": 0.98, "least_direct_gap_at": "zone-boundary point k = (0, 0, 1.5)", "band_gap_with_spin_orbit_eV": 0.81, "least_direct_gap_with_spin_orbit_eV": 0.93}, "structure": {"cell": {"a": 4.426, "c": 43.903}, "sites": [["Ac", "6c", 0, 0, 0.0768], ["Zn", "6c", 0, 0, 0.3109], ["Ge", "6c", 0, 0, 0.3701], ["I", "6c", 0, 0, 0.2054]], "relaxed_in": "r²SCAN+rVV10", "starting_structure": "a calculated one from the Alexandria database"}, "ground_state": {"method": "r²SCAN+rVV10", "program": "dft", "energy_above_hull_meV_per_atom": 69, "band_gap_eV": 0.59, "band_gap_with_spin_orbit_eV": 0.55, "magnetic_order": "none"}, "run_times": {"this_property": ["HSE06 single point with band energies (8 atoms, 100 k-points, bands at 3 k-points): 64 s on 32 vCPUs (Intel Xeon).", "HSE06 single point with band energies (8 atoms, 16 k-points, bands at 2 k-points): 35 s on 16 vCPUs (Intel Xeon).", "HSE06+SOC single point with band energies (8 atoms, 16 k-points, bands at 2 k-points): 4.8 min on 32 vCPUs (Intel Xeon).", "Together these used 3.3 vCPU-hours."]}}